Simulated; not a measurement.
{"formula": "CsHg2InBr4", "space_group": "P1", "property": "band gap", "method": {"name": "HSE06, without phonons or spin–orbit coupling, but for the values that name the coupling", "program": "dft", "known_error": "In our tests on 150 semiconductors to which it gave 1 to 4 eV, HSE06 missed the measured gap by 0.3 eV on average, and was up to about 1 eV too narrow in ionic ones."}, "notes": ["HSE06's band edges were sought on its k-mesh, at points where the ground state's bands lie at or near their edges, and where its own levels pointed to a narrower gap. So a place that symmetry doesn't fix is usually taken from those bands, and is only rough.", "The change that spin–orbit coupling makes to the gap is from HSE06 made self-consistent with it.", "Coordinates of k are in the reciprocal axes of the conventional cell."], "caution": "The crystal's structure or ground state is in some doubt; see the notes after the results.", "values": {"band_gap_eV": 2.91, "gap_type": "indirect", "valence_top_at": "Γ", "conduction_bottom_at": "near k = (0.19, 0.28, 0)", "least_direct_gap_eV": 3.05, "least_direct_gap_at": "near k = (0.05, −0.25, 0)", "band_gap_with_spin_orbit_eV": 2.89, "least_direct_gap_with_spin_orbit_eV": 3.03}, "structure": {"cell": {"a": 6.521, "b": 6.862, "c": 6.746, "alpha": 100.23, "beta": 101.44, "gamma": 98.31}, "sites": [["Cs", "1a", 0, 0, 0], ["Hg", "1a", 0.1536, 0.5959, 0.3234], ["Hg", "1a", 0.6861, 0.813, 0.4181], ["In", "1a", 0.5246, 0.3914, 0.8258], ["Br", "1a", 0.2533, 0.1221, 0.5621], ["Br", "1a", 0.436, 0.7394, 0.8695], ["Br", "1a", 0.5658, 0.2735, 0.1635], ["Br", "1a", 0.8828, 0.4302, 0.7374]], "relaxed_in": "r²SCAN+rVV10", "starting_structure": "a calculated one from the Alexandria database"}, "ground_state": {"method": "r²SCAN+rVV10", "program": "dft", "energy_above_hull_meV_per_atom": 109, "band_gap_eV": 2.59, "band_gap_with_spin_orbit_eV": 2.57, "magnetic_order": "none"}, "notes_on_the_results": {"notes": ["The remaining notes are on the crystal's structure and ground state.", "The crystal's relaxation moved far from the starting structure."]}, "run_times": {"this_property": ["HSE06 single point with band energies, 2 runs (8 atoms): 13 s (36 k-points, bands at 9 k-points) and 20 s (18 k-points, bands at 2 k-points) on 16 vCPUs.", "HSE06+SOC single point with band energies (8 atoms, 18 k-points, bands at 2 k-points): 2.4 min on 16 vCPUs (Intel Xeon).", "Together these used 47 vCPU-minutes."]}}